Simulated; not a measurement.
{"formula": "Fe3Al", "space_group": "Fm-3m", "property": "relaxed structure and ground state", "method": {"name": "optB88-vdW", "program": "VASP 6.6.1", "in_general": "The crystal is relaxed with density functional theory in VASP, a plane-wave PAW code, using optB88-vdW, a nonlocal van der Waals functional, with spin. DFT starts from a learned potential's guess (PET-MAD or PET-OMat) where that lies near the starting structure, and from the starting structure too where the guess goes far. A few collinear magnetic orders are tried wherever a moment survives, and the relaxation keeps the starting symmetry unless such an order lowers it. All this is at 0 K, for perfectly ordered crystals, without zero-point energy, spin–orbit coupling or a Hubbard U. VASP gives the energies, forces and stresses, and our own optimiser moves the atoms and the cell, with the stress corrected for the finite cutoff.", "caveats": ["This functional's exchange is a GGA's, which makes a magnetic insulator's gap far too narrow, or closes it. In our test rev-vdW-DF2 gave NiCl₂ 1.0 eV, where HSE06 gave 4.2."]}, "notes": ["This functional's exchange is a GGA's, which makes a magnetic insulator's gap far too narrow, or closes it. In our test rev-vdW-DF2 gave NiCl₂ 1.0 eV, where HSE06 gave 4.2."], "values": {"volume_Å3_per_atom": 11.71, "density_g_per_cm3": 6.89, "formation_energy_eV_per_atom": -0.189, "band_gap_eV": 0.0, "magnetic_order": "ferromagnetic", "net_spin_moment_μB_per_formula_unit": 5.89, "largest_atomic_spin_moment_μB": 2.38}, "structure": {"cell": {"a": 5.723}, "sites": [["Fe", "4a", 0, 0, 0], ["Fe", "8c", 0.25, 0.25, 0.25], ["Al", "4b", 0.5, 0.5, 0.5]], "relaxed_in": "optB88-vdW", "starting_structure": "a calculated one from the Materials Project", "before_relaxation": {"space_group": "Fm-3m", "cell": {"a": 5.774}, "sites": [["Fe", "4a", 0, 0, 0], ["Fe", "8c", 0.25, 0.25, 0.25], ["Al", "4b", 0.5, 0.5, 0.5]]}}, "notes_on_the_results": {"notes": ["Relaxed Fe₃Al: space group Fm-3m, 4 atoms in the primitive cell, 11.71 Å³ per atom, 6.89 g/cm³", "Neighbours: Fe1 has 8 Fe at 2.48 Å and 6 Al at 2.86 Å. Fe2 has 4 Al at 2.48 Å and 10 Fe (4 at 2.48 and 6 at 2.86 Å). Al has 14 Fe (8 at 2.48 and 6 at 2.86 Å).", "Formation energy: −0.189 eV per atom, from ferromagnetic bcc Fe (space group Im-3m) and fcc Al (space group Fm-3m).", "Magnetism: ferromagnetic, with a net moment of 5.89 μB per formula unit (μ₀M = 1.464 T). The moments within atomic spheres, whose radii are about 0.4 of each atom's shortest bond and so grow with it, are Fe1 2.38, Fe2 1.88, Al −0.08 μB.", "This is the lowest state found from 14 collinear starts. On the structure relaxed from parallel spins, rougher runs with fewer k-points give the states these energies in meV per Fe, by the share of pairs that are opposed: parallel, 0; 1/4 of Fe1–Fe2 at 2.48 Å, half of Fe2–Fe2 at 2.86 Å and half of Fe1–Fe1 at 4.05 Å, +45; 1/4 of Fe1–Fe2 at 2.48 Å, 1/3 of Fe2–Fe2 at 2.86 Å and half of Fe1–Fe1 at 4.05 Å, +63. With each relaxed and with the full k-points, the best other state lies 38 meV per Fe higher. The list leaves out further states, from +95 up.", "Band gap (optB88-vdW): none, so it is a metal. The density of states at the Fermi level, averaged over about 0.1 eV, is 0.75 per eV per atom. Its spin polarisation is 53%, in favour of the minority spin."]}, "run_times": {"this_calculation": ["VASP, optB88-vdW single point, 17 runs: from 15 s (4 atoms, 5×5×5 k-mesh, spin-polarised, light settings) to 13 min (4 atoms, 8×8×8 k-mesh, spin-polarised, light settings) on 16 vCPUs, summing to 47 min.", "VASP, optB88-vdW single point, 2 runs (16 atoms, spin-polarised): 3.8 min (128 k-points, light settings) and 13 min (240 k-points) on 32 vCPUs.", "The learned potential PET-OMat, finite-difference Hessian to precondition DFT's relaxation, 4 runs: from 8 s (4 atoms) to 10 s (16 atoms) on 4 vCPUs (Intel Xeon), summing to 36 s.", "VASP, optB88-vdW relaxation, 4 runs (spin-polarised): from 1.8 min (4 atoms, 432 k-points, 3 steps) to 7.0 min (8 atoms, 242 k-points, 4 steps) on 16 vCPUs, summing to 19 min.", "VASP, optB88-vdW relaxation (16 atoms, 108 k-points, spin-polarised, 6 steps): 31 min on 32 vCPUs (AMD EPYC).", "VASP, optB88-vdW single point with band energies (4 atoms, 13×13×13 k-mesh, bands at 96 k-points, spin-polarised): 73 s on 16 vCPUs (Intel Xeon).", "Together these used 44 vCPU-hours."]}}